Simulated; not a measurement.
{"formula": "HfTi2Ag", "space_group": "P4/mmm", "property": "plasma frequency and Fermi velocity", "method": {"name": "r²SCAN", "program": "The DFT code and BoltzTraP2 26.3.1", "known_error": "In our tests on 28 metals, its plasma frequencies missed the measured ones by 13% in the median and were mostly too high, most of all in the magnets Fe and FeSn, at 1.7 and 2.6 times the measured."}, "notes": ["BoltzTraP2 interpolated the bands from 840 irreducible k-points. The sums over the Fermi surface are at 300 K, without spin–orbit coupling. The plasma frequency is Drude's, unscreened. All electrons are taken to have one mean free path λ, which isn't calculated. Correlations that make electrons heavier are left out.", "These are the figures of the magnetic order that is given, and can change much with that order."], "caution": "The crystal's structure or ground state is in some doubt; see the notes after the results.", "values": {"plasma_frequency_eV": 2.2, "rms_fermi_velocity_1e5_m_per_s": 2.34, "resistivity_times_mean_free_path_1e-16_ohm_m2": 26.7, "lowest_plasma_frequency_eV": 2.19, "highest_plasma_frequency_eV": 2.2, "resistivity_times_mean_free_path_along_best_axis_1e-16_ohm_m2": 24.4, "resistivity_times_mean_free_path_along_worst_axis_1e-16_ohm_m2": 33.1}, "structure": {"cell": {"a": 3.052, "c": 7.98}, "sites": [["Hf", "1a", 0, 0, 0], ["Ti", "2h", 0.5, 0.5, 0.258], ["Ag", "1b", 0, 0, 0.5]], "relaxed_in": "r²SCAN", "starting_structure": "a calculated one from the Alexandria database"}, "ground_state": {"method": "r²SCAN", "program": "dft", "energy_above_hull_meV_per_atom": 85, "magnetic_order": "antiferromagnetic"}, "notes_on_the_results": {"notes": ["The plasma frequency is 2.20 eV in the ab plane and 2.19 along c, with a root mean square of 2.20. On their own k-mesh, these sums have 0.63 states per eV and atom at the Fermi level.", "The resistivity times λ is 24.4 × 10⁻¹⁶ Ω m² in the ab plane and 33.1 along c, with a harmonic mean of 26.7.", "The remaining notes are on the crystal's structure and ground state.", "DFT often gives a metal weak moments that the real one lacks, so this one's may not be real."]}, "run_times": {"this_property": ["r²SCAN single point with band energies, 7 runs (8 atoms, 1,728 k-points, spin-polarised): from 28 s (bands at 161 k-points) to 1.7 min (bands at 320 k-points) on 16 vCPUs, summing to 7.4 min.", "BoltzTraP2, band interpolation and Boltzmann transport, 4 runs (8 atoms, 16 bands): from 6 s (60 irreducible k-points) to 11 s (840 irreducible k-points) on 4 vCPUs (AMD EPYC), summing to 32 s.", "Together these used 2.0 vCPU-hours."]}}